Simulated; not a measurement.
{"formula": "CaTaBO5", "space_group": "C2/c", "property": "refractive index and optical absorption", "method": {"name": "r²SCAN by independent particles, moved to HSE06's gap, without excitons, local fields, phonons or spin–orbit coupling", "program": "dft", "known_error": "In our tests on 54 crystals with direct gaps over 1.2 eV, it missed the refractive index measured below the gap by 3% on average, while Abbe numbers were about a quarter too high, and absorption near the edge was often only half the measured."}, "notes": ["The onsets share the error of HSE06's gap. In our tests on 35 oxides of early transition metals to which it gave over 4 eV, HSE06's gap was always wider than the measured one, mostly an edge of absorption, by 1.0 eV on average.", "The remaining notes are on the crystal's structure and ground state.", "In a wide-gap oxide of Ti, V, Nb, Ta, Mo or W, the gap in r²SCAN is typically 0 to 15% below the measured edge of absorption, by our tests."], "structure": {"cell": {"a": 6.432, "b": 8.408, "c": 7.173, "beta": 114.37}, "sites": [["Ca", "4e", 0, 0.3428, 0.25], ["Ta", "4a", 0, 0, 0], ["B", "4e", 0, 0.6833, 0.25], ["O", "4e", 0, 0.0818, 0.25], ["O", "8f", 0.0958, 0.2146, 0.6321], ["O", "8f", 0.1786, 0.4246, 0.8969]], "relaxed_in": "r²SCAN", "starting_structure": "a calculated one from the Alexandria database"}, "values": {"refractive_index_at_long_wavelengths": 1.96, "electronic_permittivity": 3.86, "refractive_index_at_589_nm": 2.0, "refractive_index_at_589_nm_by_polarisation": {"at 16° from a": 1.98, "along b": 2.01, "at 41° from c": 2.02}, "birefringence_at_long_wavelengths": 0.036, "birefringence_at_589_nm": 0.037, "abbe_number": 35, "onset_of_direct_absorption_at_1_per_μm_eV": 5.15, "onset_above_band_gap_eV": 0.23, "onset_of_direct_absorption_at_10_per_μm_eV": 5.66, "direct_absorption_at_589_nm_per_μm": 0, "efficiency_of_an_ideal_solar_cell_0.5_μm_thick_by_direct_absorption_percent": 0.0}, "ground_state": {"method": "r²SCAN", "program": "dft", "energy_above_hull_meV_per_atom": 89, "magnetic_order": "none"}, "notes_on_the_results": {"notes": ["Every transition is moved up by 1.09 eV, which makes the least direct gap 4.96 eV, as in HSE06. The band gap in HSE06 is 4.92 eV, and without phonons nothing is absorbed between the two.", "The transition across r²SCAN's least direct gap, at Γ, is weak: its Kane energy 2|p|²/m is 0.07 eV, as a mean over polarisations. That is summed over the 2 transitions within about 0.03 eV of the lowest. The first transition at that point whose mean Kane energy is 1 eV or more lies 0.77 eV higher.", "Some polarisation reaches 1 per μm at 5.11 eV, and at 5.35 eV all of them do, a spread of 0.24 eV. The first polarisation lies at 10° from a and the last along b, 90° apart.", "Up to 12 eV, the mean ε₂, smoothed by 0.1 eV, has peaks of 5.9 at 6.8 eV and 4.5 at 10.7 eV."]}, "run_times": {"this_property": ["HSE06 single point with band energies (16 atoms, 30 k-points, bands at 4 k-points): 13 s on 16 vCPUs (AMD EPYC).", "r²SCAN single point with independent-particle optics (16 atoms, 96 k-points, 118 bands, k·p interpolation between the k-points): 78 s on 4 vCPUs (AMD EPYC).", "r²SCAN single point with independent-particle optics (16 atoms, 96 k-points, 1 k-point for the optics, 46 empty bands): 18 s on 4 vCPUs (AMD EPYC).", "Together these used 9.9 vCPU-minutes."]}}